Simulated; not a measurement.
{"property": "formation energy of a vacancy, by several methods", "host": "KBr", "host_structure": "rock-salt", "defect": "neutral vacancy of Br", "charge": 0, "unpaired_electrons": 1, "definition": "The energy to take one atom of Br out of the crystal and into half a free Br₂ molecule, which each method calculates in a box of 11 Å at Γ, with no empirical correction. The vacancy was relaxed from one slightly shaken start, and no other form or spin was sought. The neutral state needn't be the stable one.", "in_every_method": "The structures are r²SCAN's, in fixed supercells on the host's r²SCAN lattice, and the other methods' values are at those. A method shares the doubts of those that it builds on. There is no zero-point, thermal or spin–orbit term, and the two functionals have no added dispersion term. The number of unpaired electrons is held.", "check_against_measurements": "The measured energies are few and unsure, and were converted to these references. Those of O vacancies are in MgO, SrO, BaO, Cu₂O and ThO₂, where ThO₂'s is of an ionised vacancy, and the methods agree far better with each other than with MgO's, BaO's and ThO₂'s. Those of F centres are in CsCl, CsBr and CsI.", "methods": [{"method": "r²SCAN", "program": "dft", "how": "Plane-wave PAW DFT at 520 eV, in 216 sites. The structures were relaxed with Γ alone, and the value is from single points with one mean-value k-point.", "known_error": "It missed 5 measured O vacancies by 0.98 eV on average (at worst 1.89 too low), and 3 F centres by 0.27.", "formation_energy_eV": 4.54}, {"method": "HSE06", "program": "dft", "how": "r²SCAN's value, plus the change from r²SCAN to HSE06 in self-consistent single points, in 64 sites at 520 eV with one mean-value k-point.", "known_error": "It missed 5 measured O vacancies by 1.25 eV on average (at worst 2.31 too low), and 3 F centres by 0.53.", "formation_energy_eV": 4.31}, {"method": "RPA+ on r²SCAN's orbitals", "program": "dft", "how": "r²SCAN's value, plus the change from r²SCAN to exact exchange with random-phase correlation and a local short-range correction, evaluated once on r²SCAN's orbitals. That is for the whole cell of 64 sites at 500 eV, without the cores' correlation, at the one k-point (½, ½, 0).", "known_error": "It missed 5 measured O vacancies by 0.90 eV on average (at worst 1.82 too low), and 3 F centres by 0.13.", "formation_energy_eV": 4.61, "each_run_with_its_scf": ["41.2 minutes on 32 vCPUs, with 17 GiB", "19.7 minutes on 32 vCPUs, with 22 GiB", "0.3 minutes on 32 vCPUs, with 3 GiB"]}, {"method": "RPA+ on HSE06's orbitals", "program": "dft", "how": "HSE06's value, plus the change from HSE06 to exact exchange with random-phase correlation and a local short-range correction, evaluated once on HSE06's orbitals. That is for the whole cell of 64 sites at 500 eV, without the cores' correlation, at the one k-point (½, ½, 0).", "known_error": "It missed 5 measured O vacancies by 0.86 eV on average (at worst 1.76 too low), and 3 F centres by 0.12.", "formation_energy_eV": 4.65, "each_run_with_its_scf": ["19.9 minutes on 32 vCPUs, with 23 GiB", "26.9 minutes on 32 vCPUs, with 32 GiB", "0.5 minutes on 32 vCPUs, with 3 GiB"]}, {"method": "CCSD(T) embedded in RPA+", "program": "dft", "how": "The value in RPA+ on HSE06's orbitals, plus the change when coupled cluster with singles, doubles and perturbative triples replaces it for 56 electrons on and around 1 Br and 6 K in the perfect crystal, and for the same region with its defect, in the same cell and at the same k-point. It keeps about 8 to 11 virtual natural orbitals for each occupied one, with an MP2 correction for more. The rest of the crystal stays in RPA+. The molecule is wholly in CCSD(T).", "known_error": "It missed 5 measured O vacancies by 0.84 eV on average (at worst 1.71 too low), and 3 F centres by 0.05. More virtual orbitals raised MgO's by 0.03 eV, but a Schottky pair's in NaCl by 0.27. No larger region was tried, and it could move a value by tenths of an eV.", "formation_energy_eV": 4.74, "each_run_with_its_scf_and_rpa": ["134.3 minutes on 32 vCPUs, with 40 GiB", "99.2 minutes on 60 vCPUs, with 55 GiB", "0.5 minutes on 32 vCPUs, with 3 GiB", "1.2 minutes on 32 vCPUs, with 6 GiB"]}], "warnings_in_those_runs": {"correlation_precision": "With these settings, the correlated method runs partly below double precision."}, "structures": {"about": "r²SCAN's places in the smaller cell, in Å, of the atoms near the change, in the perfect crystal and then with each defect. A star marks CCSD(T)'s region.", "unit_cell_ang": [[6.609, 0.0, 0.0], [0.0, 6.609, 0.0], [0.0, 0.0, 6.609]], "supercell_ang": [[13.217, 0.0, 0.0], [0.0, 13.217, 0.0], [0.0, 0.0, 13.217]], "atoms": ["Br* 0.00 0.00 0.00 → absent", "K* 0.00 -3.30 0.00 → 0.00 -3.30 0.00", "K* -3.30 0.00 0.00 → -3.30 0.00 0.00", "K* 0.00 0.00 3.30 → 0.00 0.00 3.30", "K* 0.00 3.30 0.00 → 0.00 3.31 0.00", "K* 0.00 0.00 -3.30 → 0.00 0.00 -3.31", "K* 3.30 0.00 0.00 → 3.31 0.00 0.00"]}, "run_times": ["r²SCAN relaxation of the crystal, in the DFT code (8 atoms): 10 s on 16 vCPUs (AMD EPYC).", "r²SCAN relaxation, in the DFT code, 3 runs (2 to 215 atoms): 6 to 101 s each on 16 vCPUs (AMD EPYC).", "r²SCAN single point, in the DFT code, 5 runs (2 to 216 atoms): 5 to 211 s each on 16 vCPUs (AMD EPYC).", "HSE06 single point, in the DFT code, 3 runs (2 to 64 atoms): 7 to 159 s each on 16 vCPUs (AMD EPYC).", "RPA+ single point, in the DFT code, 4 runs (2 to 64 atoms): 21 to 2,473 s each on 32 vCPUs (Intel Xeon).", "RPA+ single point on r²SCAN's orbitals, in the DFT code (63 atoms): 1,183 s on 32 vCPUs (AMD EPYC).", "RPA+ single point on HSE06's orbitals, in the DFT code (63 atoms): 1,613 s on 32 vCPUs (AMD EPYC).", "CCSD(T) within RPA+ single point, in the DFT code, 2 runs (2 to 64 atoms): 72 to 8,060 s each on 32 vCPUs (Intel Xeon).", "CCSD(T) within RPA+ single point on HSE06's orbitals, in the DFT code, with no result (63 atoms): 2,517 s on 32 vCPUs (AMD EPYC).", "CCSD(T) within RPA+ single point on HSE06's orbitals, in the DFT code (63 atoms): 5,954 s on 60 vCPUs (Intel Xeon)."]}